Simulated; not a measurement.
{"formula": "InSb3S6", "space_group": "P2_1/m", "property": "lattice thermal conductivity", "of": {"temperature_K": 600}, "method": {"name": "the phonons' Boltzmann equation with three-phonon, four-phonon and isotope scattering, and wave-like tunnelling between branches, on forces from r²SCAN+rVV10", "program": "The DFT code, phono3py 4.13 and FourPhonon 1.3, with our own scripts for the force constants", "known_error": "In our tests near 300 K, some in PBEsol, crystals that were too anharmonic for this method or had imaginary modes came out at 0.3 to 4 times the measured value."}, "notes": ["The crystal is taken as perfectly ordered, and any mixing of its elements on one kind of site, as in a solid solution, would usually lower the conductivity, and greatly if their masses differ widely.", "An element's sites are numbered in the order in which the structure lists them.", "Wavevectors q are in the reciprocal axes of the conventional cell.", "The values leave out spin–orbit coupling.", "The remaining notes are on the crystal's structure and ground state.", "The gap in r²SCAN+rVV10 is typically 20 to 30% too narrow, by our tests."], "caution": "Some of these results are doubtful; see the notes after them.", "structure": {"cell": {"a": 12.281, "b": 3.746, "c": 12.401, "beta": 104.09}, "sites": [["In", "2e", 0.055, 0.25, 0.2737], ["Sb", "2e", 0.2428, 0.25, 0.5917], ["Sb", "2e", 0.5589, 0.25, 0.1437], ["Sb", "2e", 0.8386, 0.25, 0.9449], ["S", "2e", 0.0228, 0.25, 0.8869], ["S", "2e", 0.2344, 0.25, 0.1989], ["S", "2e", 0.2786, 0.25, 0.8033], ["S", "2e", 0.5981, 0.25, 0.9575], ["S", "2e", 0.6254, 0.25, 0.4225], ["S", "2e", 0.9477, 0.25, 0.5994]], "relaxed_in": "r²SCAN+rVV10", "starting_structure": "a calculated one from the Alexandria database"}, "values": {"conductivity_W_per_m_K": null}, "ground_state": {"method": "r²SCAN+rVV10", "program": "dft", "energy_above_hull_meV_per_atom": 104, "magnetic_order": "none"}, "notes_on_the_results": {"notes": ["The conductivity isn't settled, since at 600 K the calculated widths of its phonons are on average 14.0% of their frequencies, and we trust this perturbation theory only up to 8%. The fitted force constants give no imaginary phonon.", "Much of the heat would pass by tunnelling between modes, which this method overestimates in a crystal of weakly bound layers, chains or molecules. The solution itself came to 0.62 W/(m K), as a mean over directions. That and the figures below may be far off, and count as no values. In our tests, crystals that were too anharmonic mostly came out at 0.4 to 0.9 times their measured conductivities, but CuI at 4 times. The force constants were fitted to the forces in 70 randomly displaced supercells, with Born charges found by perturbation theory with r²SCAN.", "By direction, the solution came to 0.27 W/(m K) along a, 1.23 along b and 0.34 along c, and its principal values are 0.26, 0.38 and 1.23. The lowest lies 19° from a. The lowest isn't settled, since much of it is tunnelling between modes, which this method overestimates across weakly bound layers or chains. The middle principal value, 0.38, may be too high, since 75% of it is tunnelling between modes, which this method overestimates across weakly bound chains or molecules.", "The heat capacity is 1.47 MJ/(m³ K). In displacements as large as classical thermal motion's, the cubic forces are 26% of the harmonic ones. The strongest bonds set that figure, which says little of a loosely held atom. Over all the modes, most of which carry little heat, the phonons' widths are on average 14.0% of their frequencies. Four-phonon collisions make 18% of the scattering of those that carry the heat.", "Half of the heat is carried by phonons below 41 cm⁻¹, and nine tenths below 130, in a spectrum that reaches 339. Half is carried by free paths of over 2.6 nm, in modes that hold 3.2% of the heat capacity. Half is carried by phonons that are faster than 1.6 km/s, and half by those that live longer than 1.4 ps. These medians follow whichever modes still carry the heat, so more scattering can raise them.", "By frequency, in steps of 25 cm⁻¹ from zero, the shares of the heat are 20, 38, 19, 9, 2, 2, 1, 2 and 1%, with 5% above 225. By branch, counted from the lowest at each wavevector, the first 6 carry 14, 10, 6, 6, 11 and 8%, and the other 54 together 46%.", "These are the 8 modes with the largest shares of the heat on this mesh of 325 wavevectors, each with its number of equivalent wavevectors, its frequency, speed and lifetime, and their joint share: branch 5 at q = (1/5, 1/13, 0), ×4, 30 cm⁻¹, 3.2 km/s, 2.5 ps, 1.4%; branch 5 at q = (0, 1/13, 0), ×2, 29 cm⁻¹, 3.5 km/s, 2.7 ps, 1.2%; branch 6 at q = (1/5, 1/13, −1/5), ×4, 34 cm⁻¹, 3.2 km/s, 2.0 ps, 1.1%; branch 1 at q = (0, 1/13, 0), ×2, 4 cm⁻¹, 1.5 km/s, 13 ps, 1.1%; branch 4 at q = (2/5, 1/13, 0), ×4, 30 cm⁻¹, 3.0 km/s, 2.5 ps, 0.9%; branch 6 at q = (0, 1/13, 1/5), ×4, 33 cm⁻¹, 2.8 km/s, 2.0 ps, 0.8%; branch 2 at q = (0, 1/13, 0), ×2, 12 cm⁻¹, 1.8 km/s, 6.8 ps, 0.8%; branch 6 at q = (2/5, 1/13, −1/5), ×4, 35 cm⁻¹, 3.1 km/s, 2.2 ps, 0.8%. The modes nearest Γ also stand for the longer waves that the mesh misses, so their shares, and those of the lowest frequencies, depend on the mesh. The four-phonon rates are sampled at random, so the lifetime and share of a mode that is scattered mostly that way can be far off.", "It would be 16% higher without four-phonon scattering, the same with one isotope of each element, and 6% lower by relaxation times, which treat every collision as resisting the flow. Tunnelling between modes gives 49% of it, or 0.30 W/(m K), which is left out of the shares of the heat above. Our own correction for the longest sound waves, which phono3py's mesh samples poorly, gives 3% of the conductivity. In grains of 100 nm, whose walls scatter every phonon, it is 0.61 W/(m K), or 98% as much. That includes 0.30 W/(m K) of tunnelling, which was calculated again with the walls' scattering added to the modes' widths. Of the heat in those grains, tunnelling aside, half is carried below 43 cm⁻¹ and nine tenths below 139, and the lowest three branches carry 29%. Tunnelling isn't calculated again for the mean values without four-phonon scattering and with one isotope of each element, but is held at 0.30 W/(m K).", "By the fitted force constants, the lowest optical mode at Γ is 16 cm⁻¹, moving the atoms mostly along b, with 57% of its kinetic energy on Sb (24% on Sb3 and 20% on Sb2) and 33% on S; and the lowest mode of the waves that double the cell, at q = (0, 0, 1/2), is 7 cm⁻¹, with 53% of its kinetic energy on Sb (26% on Sb2 and 19% on Sb1), 29% on S and 17% on In. Under 40 cm⁻¹ the fit can be off by tens of cm⁻¹, and can hide a weak instability. A mode can be low because its atoms are heavy, so these shares needn't show which atom is held most loosely.", "At 600 K its phonons are strongly damped. Heat then also shifts their frequencies, which is left out, and can change the value by a third or more.", "Its harmonic spectrum, by frozen waves, leaves it unsettled whether any mode is imaginary."]}, "run_times": {"this_property": ["Drawing of randomly displaced supercells: 1 s on 4 vCPUs (AMD EPYC).", "r²SCAN+rVV10 single point, 74 runs: from 12 s (60 atoms, 5 k-points) to 52 s (100 atoms, 2×2×2 k-mesh) on 16 vCPUs (AMD EPYC), summing to 31 min.", "r²SCAN DFPT permittivity and Born charges with their ground state (20 atoms, 42 k-points, further k-points of its own for the field's response): 1.9 min on 16 vCPUs (AMD EPYC).", "phono3py and FourPhonon, phonon Boltzmann transport with three-phonon scattering and randomly sampled four-phonon processes, after a fit of force constants to given forces (20 atoms, 325 three-phonon q-points): 6.1 min on 16 vCPUs (AMD EPYC).", "Together these used 10 vCPU-hours."]}}